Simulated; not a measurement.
{"formula": "TiTaCo2", "space_group": "P4/mmm", "property": "orbital make-up of the electronic states", "method": {"name": "r²SCAN, with Löwdin's projections of the states", "program": "our DFT code", "known_error": "In our tests on 61 crystals, our DFT code and VASP agreed within 0.05 eV on a centre and 1 point on a share nine times in ten, but another choice of orbitals often changes a share by 10 to 60% of itself, and typically moves a centre by 0.1 eV, or by 0.3 for an early metal's d and 0.7 for a metal's p."}, "notes": ["Our DFT code projects the states on free atoms' orbitals, made orthogonal by Löwdin's method, and our own script averages over energy, so counts and shares are approximate.", "A shell's centre is the mean energy of the middle 80% of its filled states, over all its element's atoms, and its marks are the means around their 10% and 90% points. Its count includes its share of the bonds, so a formally empty shell has one too.", "Energies are from the Fermi level, and states are counted down to −12 eV, or −17 for Ti 3d and Ta 5d. A shell may have gaps between its marks, so its centre is a mean and needn't be a level. Weight in a distant band can pull a mark far out, and the centre too.", "Densities of states are of both spins, and are converged to about 5%, except beside narrow peaks and in dips. Those at the Fermi level are averaged over about 0.1 eV, so beside a steep edge they take in its tail.", "The rest of the states lies in shells that aren't named, such as most elements' outer s, or in no orbital, as between the atoms. Most metals' empty p shells aren't projected on, so their neighbours' counts and shares take in part of that weight.", "These states are calculated without spin–orbit coupling, which would split Ta 5d.", "The remaining notes are on the crystal's structure and ground state.", "r²SCAN puts the magnetic metals Cr, Fe and Co too low in energy beside many of their compounds, so one that has been made can seem unstable, most of all where that element is among its competing phases.", "r²SCAN can give a metal moments that are too large, or that the real one lacks, and can choose the wrong order."], "structure": {"cell": {"a": 3.026, "c": 6.075}, "sites": [["Ti", "1a", 0, 0, 0], ["Ta", "1b", 0, 0, 0.5], ["Co", "2h", 0.5, 0.5, 0.2418]], "relaxed_in": "r²SCAN", "starting_structure": "a calculated one from the Alexandria database"}, "values": {"filled_shells": {"Ti 3d": {"electrons_per_atom": 2.9, "centre_eV": -2.23, "lower_mark_eV": -4.3, "upper_mark_eV": -0.5}, "Ta 5d": {"electrons_per_atom": 4.2, "centre_eV": -2.69, "lower_mark_eV": -4.9, "upper_mark_eV": -0.5}, "Co 3d": {"electrons_per_atom": 7.7, "centre_eV": -2.7, "lower_mark_eV": -4.3, "upper_mark_eV": -1.4}}, "states_at_the_fermi_level_per_eV_per_atom": 0.7, "mean_states_per_eV_per_atom_in_ranges_from_the_fermi_level": {"−1.5 to 0 eV": 0.76, "−0.3 to 0 eV": 0.64, "0 to 0.3 eV": 0.57, "0 to 1.5 eV": 1.07}, "shares_at_the_fermi_level_percent": {"Ta 5d": 35, "Ti 3d": 33, "Co 3d": 20, "the rest": 12}, "states_at_the_fermi_level_per_eV_per_atom_of_its_element": {"Ti 3d": 0.92, "Ta 5d": 1.0, "Co 3d": 0.28}}, "ground_state": {"method": "r²SCAN", "program": "our DFT code", "energy_above_hull_meV_per_atom": 9, "magnetic_order": "ferromagnetic"}, "notes_on_the_results": {"notes": ["Within 1.5 eV of the Fermi level the density of states, per eV and atom and averaged over about 0.1 eV, is highest (2.40) at +1.30 eV. Within 1.5 eV of the Fermi level it is lowest (0.42) at +0.65 eV."]}, "run_times": {"this_property": ["Our DFT code, r²SCAN single point with density of states (4 atoms, 864 k-points, 5,324-point k-mesh for the density of states, spin-polarised): 40 s on 4 vCPUs (AMD EPYC)."]}}